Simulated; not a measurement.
{"formula": "Co2Pd3Pt", "space_group": "C2/m", "property": "magnetic ground state among collinear orders", "method": {"name": "r²SCAN", "program": "dft", "known_error": "On metals of V to Ni other than oxides and halides in our tests, it told rightly whether a magnet has a net moment or is an antiferromagnet in 82 of 96, made strong magnets' net moments 14% too large on average, and gave moments to 13 of 22 that have no magnetic order. Its competing phases and elements may have used any of our builds. Put on one zero, their energies agreed within 0.13 meV per atom in nine of ten, but about one magnetic run in fifty ended in another state."}, "notes": ["The moments are spins alone, and a site's is that within a sphere whose radius is about 0.4 of its atom's shortest bond.", "A label such as Co1 counts that element's sites, in the structure's order.", "The values with spin–orbit coupling rest on a further run, with no atom moved and the spins started along c. All the others leave it out.", "Moments that are too large can reverse the polarisation's sign, as they do in iron.", "r²SCAN puts the magnetic metals Cr, Fe and Co too low in energy beside many of their compounds, so one that has been made can seem unstable, most of all where that element is among its competing phases.", "In our tests r²SCAN made most magnetic metals' net moments too large, a few by over half. A weak moment can be several times too large, and even a large one may not be real."], "caution": "Some of these results are doubtful; see the notes after them.", "structure": {"cell": {"a": 16.376, "b": 2.703, "c": 8.826, "beta": 121.6}, "sites": [["Co", "4i", 0.0573, 0, 0.4305], ["Co", "4i", 0.2791, 0, 0.4112], ["Pd", "4i", 0.0556, 0, 0.9265], ["Pd", "4i", 0.2739, 0, 0.8904], ["Pd", "4i", 0.3839, 0, 0.7459], ["Pt", "4i", 0.3963, 0, 0.2903]], "relaxed_in": "r²SCAN", "starting_structure": "a calculated one from the Alexandria database"}, "values": {"magnetic_order": "ferromagnetic", "kind_of_order_is_decided_in_this_method": true, "net_moment_μB_per_formula_unit": 5.53, "magnetisation_T": 0.77, "site_moments_μB": {"Co1": 2.25, "Co2": 2.23, "Pd1": 0.24, "Pd2": 0.28, "Pd3": 0.36, "Pt": 0.43}, "spin_polarisation_at_fermi_level_percent": -66, "with_spin_orbit": {"sizes_of_spin_moments_μB": {"Co": 2.24, "Pd": {"from": 0.22, "to": 0.35}, "Pt": 0.41}, "net_spin_moment_μB_per_formula_unit": 5.46}, "without_it_on_the_same_k_points": {"sizes_of_spin_moments_μB": {"Co": 2.25, "Pd": {"from": 0.22, "to": 0.35}, "Pt": 0.42}, "net_spin_moment_μB_per_formula_unit": 5.49}, "list_of_orders": [{"order": "parallel spins", "energy_meV_per_magnetic_atom": 0}, {"order": "spins opposed in none of the Co2–Co2 pairs at 2.60 Å, none of the Co1–Co1 pairs at 2.73 Å and all of the Co1–Co2 pairs at 6.53 Å", "energy_meV_per_magnetic_atom": 14.4}, {"order": "spins opposed in none of the Co2–Co2 pairs at 2.60 Å, all of the Co1–Co1 pairs at 2.73 Å and all of the Co1–Co2 pairs at 6.53 Å", "energy_meV_per_magnetic_atom": 68}, {"order": "spins opposed in all of the Co2–Co2 pairs at 2.60 Å, none of the Co1–Co1 pairs at 2.73 Å and none of the Co1–Co2 pairs at 6.53 Å", "energy_meV_per_magnetic_atom": 115}]}, "ground_state": {"method": "r²SCAN", "program": "dft", "energy_above_hull_meV_per_atom": 42}, "notes_on_the_results": {"notes": ["By their coarse meshes of k-points, the list's energies can be several meV off.", "The polarisation is averaged over about 0.1 eV, and is negative since it favours the minority spin.", "This is the lowest state found from 26 collinear starts. The list's distances and energies, per Co, are from rougher runs with fewer k-points, on the structure relaxed from parallel spins. With the two compared states relaxed and with the full k-points, the best other state lies 15.7 meV per Co higher. The list leaves out further states, from +68 up."]}}